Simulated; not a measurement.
{"formula": "Co3InSnS2", "space_group": "R-3m", "property": "electric field gradients and quadrupole couplings", "method": {"name": "r²SCAN", "program": "dft", "known_error": "In our tests on 74 crystals, 83 quadrupole couplings of various elements lay typically 10% from the measured ones, and within 25% four times in five, though small ones can be far off."}, "notes": ["The gradients are for atoms at rest. Vzz is the tensor's principal value of largest size. A coupling is the size of eQVzz/h, for the isotope's tabulated quadrupole moment Q (Stone, IAEA, INDC(NDS)-0833, 2021).", "Spin–orbit coupling is left out, which can move the gradients at and beside In and Sn. In our tests it moved some heavy elements' by next to nothing, and Bi's in Bi₂Se₃ by over half.", "The remaining notes are on the crystal's structure and ground state.", "r²SCAN puts the magnetic metals Cr, Fe and Co too low in energy beside many of their compounds, so this crystal's energy above the hull may be too high."], "caution": "The crystal's structure or ground state is in some doubt; see the notes after the results.", "values": {"sites": {"Co": {"Vzz_1e21_V_per_m2": 3.31, "asymmetry": 0.32, "isotope": "59Co", "quadrupole_coupling_size_MHz": 33.6, "highest_NQR_line_MHz": 7.12}, "In": {"Vzz_1e21_V_per_m2": -27.1, "asymmetry": 0.0, "Vzz_axis": "along c", "isotope": "115In", "quadrupole_coupling_size_MHz": 506, "highest_NQR_line_MHz": 84.4}, "Sn": {"Vzz_1e21_V_per_m2": 42.5, "asymmetry": 0.0}, "S": {"Vzz_1e21_V_per_m2": -3.82, "asymmetry": 0.0, "isotope": "33S", "quadrupole_coupling_size_MHz": 6.41, "highest_NQR_line_MHz": 3.2}}}, "structure": {"cell": {"a": 5.252, "c": 13.528}, "sites": [["Co", "9d", 0.5, 0, 0.5], ["In", "3a", 0, 0, 0], ["Sn", "3b", 0, 0, 0.5], ["S", "6c", 0, 0, 0.279]], "relaxed_in": "r²SCAN", "starting_structure": "a calculated one from the Materials Project"}, "ground_state": {"method": "r²SCAN", "program": "dft", "energy_above_hull_meV_per_atom": 34, "magnetic_order": "none"}, "notes_on_the_results": {"notes": ["By Löwdin's projections, In's p orbital along the axis of Vzz holds 0.92 electrons, and the two across it 0.53 each on average. These counts move charge from anions to cations, so they compare only between sites with like neighbours, and to about 0.03 electron. In our tests such counts followed large changes of a gradient, but not always those of about 10%.", "The remaining notes are on the crystal's structure and ground state.", "In r²SCAN, a gap as narrow as this crystal's is often half the real one, or less."]}, "run_times": {"this_property": ["r²SCAN single point with electric field gradients (7 atoms, 7×7×7 k-mesh): 8 s on 4 vCPUs (AMD EPYC).", "r²SCAN single point (7 atoms, 7×7×7 k-mesh): 9 s on 4 vCPUs (AMD EPYC).", "Together these used 68 vCPU-seconds."]}}